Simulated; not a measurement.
{"formula": "KHoBeF6", "space_group": "P2_1/m", "property": "band gap", "method": {"name": "HSE06, without phonons or spin–orbit coupling", "program": "our DFT code"}, "notes": ["Real 4f levels can lie within the gap, and absorb light below it.", "Coordinates of k are in the reciprocal axes of the conventional cell.", "The remaining notes are on the crystal's structure and ground state.", "Ho is calculated as trivalent, with its 4f electrons held in the core, so their moment and levels are left out. Its PAW file is pslibrary's, regenerated with an added f projector that was set by agreement with VASP."], "structure": {"cell": {"a": 6.29, "b": 5.781, "c": 6.936, "beta": 112.89}, "sites": [["K", "2e", 0.0701, 0.25, 0.2078], ["Ho", "2e", 0.3867, 0.25, 0.8212], ["Be", "2e", 0.7668, 0.25, 0.5357], ["F", "2e", 0.5509, 0.25, 0.5856], ["F", "2e", 0.9878, 0.25, 0.7413], ["F", "4f", 0.2291, 0.5351, 0.5964], ["F", "4f", 0.3202, 0.5019, 0.0377]], "relaxed_in": "r²SCAN", "starting_structure": "a calculated one from the Materials Project"}, "values": {"band_gap_eV": 9.86, "gap_type": "indirect", "valence_top_at": "zone-boundary point k = (0.5, 0, −0.5)", "conduction_bottom_at": "Γ", "least_direct_gap_eV": 10.0, "least_direct_gap_at": "Γ"}, "ground_state": {"method": "r²SCAN", "program": "our DFT code", "energy_above_hull_meV_per_atom": 0, "band_gap_eV": 8.44, "magnetic_order_without_4f_moments": "none"}, "notes_on_the_results": {"on_the_method": {"known_error": "In our tests on 19 halides to which it gave over 6 eV, HSE06 was 2 eV narrower than the measured gap on average."}}, "run_times": {"this_property": ["Our DFT code, HSE06 single point with band energies (18 atoms, 24 k-points, bands at 4 k-points): 68 s on 16 vCPUs (Intel Xeon)."]}}